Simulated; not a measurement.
{"formula": "Hf2Pt3", "space_group": "I4/mmm", "property": "relaxed structure and formation energy", "method": {"name": "r²SCAN", "program": "our DFT code", "known_error": "On alloys and other crystals with few anions or none in our tests, it missed measured formation enthalpies by 0.05 eV per atom and volumes by 1.5% on average."}, "notes": ["A learned potential took the relaxation's first steps, and DFT finished it. No distortion of lower symmetry was looked for, except any that an order of spins or orbitals brings, so the crystal may be unstable against one.", "The values with spin–orbit coupling rest on a further run, with no atom moved. All the others leave it out. In our tests on six compounds, our DFT code and VASP differed by 0.01 eV per atom on average in the coupling's effect on the formation energy.", "The hull is built from a list of measured and predicted phases of these elements, in the same method. Most of those were relaxed by a learned potential and then loosely by DFT, which in a few left the potential's cell as it was.", "In our tests the cohesive energies of 22 transition metals missed by 0.4 eV per atom on average, and a compound carries its elements' errors in proportion.", "The states at the Fermi level are averaged over about 0.1 eV.", "A label such as Pt1 counts that element's sites, in the structure's order.", "The formation energy is relative to hcp Hf and fcc Pt."], "structure": {"cell": {"a": 3.463, "c": 14.693}, "sites": [["Hf", "4e", 0, 0, 0.3891], ["Pt", "2a", 0, 0, 0], ["Pt", "4e", 0, 0, 0.1945]], "relaxed_in": "r²SCAN", "before_relaxation": {"source": "a calculated one from the Materials Project", "space_group": "I4/mmm", "cell": {"a": 3.455, "c": 14.686}, "sites": [["Hf", "4e", 0, 0, 0.3891], ["Pt", "2a", 0, 0, 0], ["Pt", "4e", 0, 0, 0.1944]]}}, "values": {"formation_energy_eV_per_atom": -1.182, "energy_above_hull_meV_per_atom": 15, "cohesive_energy_eV_per_atom": 7.14, "band_gap_eV": 0.0, "states_at_fermi_level_per_eV_per_atom": 0.4, "unenhanced_sommerfeld_coefficient_mJ_per_K2_per_mol_of_atoms": 0.95, "density_g_per_cm3": 17.76, "volume_Å3_per_atom": 17.62, "magnetic_order": "none", "formation_energy_with_spin_orbit_eV_per_atom": -1.16, "band_gap_with_spin_orbit_eV": 0.0, "states_at_fermi_level_with_spin_orbit_per_eV_per_atom": 0.41, "dimensions_of_bonding": 3, "is_polar": false, "nearest_neighbours_Å": {"Hf–Pt": 2.74, "Pt–Pt": 2.86}, "neighbours": {"Hf": "9 Pt (4 at 2.74, 1 at 2.86 and 4 at 2.94 Å) and 5 Hf (1 at 3.26 and 4 at 3.46 Å)", "Pt1": "6 Pt (2 at 2.86 and 4 at 3.46 Å) and 8 Hf at 2.94 Å", "Pt2": "5 Hf (4 at 2.74 and 1 at 2.86 Å) and 5 Pt (1 at 2.86 and 4 at 2.94 Å)"}, "lowest_mixture_of_other_formulas": [{"formula": "Hf7Pt10", "space_group": "Cmce", "share_of_atoms": 0.927, "formation_energy_eV_per_atom": -1.201, "structure_is_by_analogy": true}, {"formula": "HfPt3", "space_group": "P6_3/mmc", "share_of_atoms": 0.073, "formation_energy_eV_per_atom": -1.15, "structure_is_from": "the Materials Project"}], "energy_above_that_mixture_meV_per_atom": 15}, "notes_on_the_results": {"notes": ["Another structure of this formula, one from OQMD in space group Cmcm, lies 1 meV per atom below the crystal, which counts as a tie, and has nearly the same volume.", "The relaxed crystal is itself among the listed phases, one from the Materials Project, and the Materials Project or the COD lists a sample in its space group.", "No lower state came from starting with parallel or opposed spins."]}, "run_times": {"relaxation_and_ground_state": ["Our DFT code, r²SCAN single point, 10 runs: from 3 s (5 atoms, 400 k-points, light settings) to 55 s (10 atoms, 200 k-points, spin-polarised, light settings) on 4 vCPUs (AMD EPYC), summing to 2.6 min.", "Our DFT code, r²SCAN single point (10 atoms, 288 k-points, spin-polarised, light settings): 40 s on 16 vCPUs (Intel Xeon).", "Our DFT code, r²SCAN relaxation (5 atoms, 512 k-points, 7 steps): 29 s on 4 vCPUs (AMD EPYC).", "Our DFT code, r²SCAN single point with band energies (5 atoms, 512 k-points, bands at 223 k-points): 12 s on 4 vCPUs (AMD EPYC).", "Our DFT code, r²SCAN single point with density of states (5 atoms, 243 k-points, 1,944-point k-mesh for the density of states): 6 s on 4 vCPUs (AMD EPYC).", "Our DFT code, r²SCAN+SOC single point with density of states (5 atoms, 243 k-points, 1,944-point k-mesh for the density of states): 23 s on 16 vCPUs (AMD EPYC).", "Together these used 30 vCPU-minutes."]}}